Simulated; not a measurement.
{"formula": "CaPaUS6", "space_group": "P-31c", "property": "magnetic ordering temperature, exchange couplings and magnons", "method": {"name": "r²SCAN+rVV10 fit to collinear orders' energies, with a classical Monte Carlo", "program": "The DFT code and UppASD 6.0.2", "known_error": "Our tests had too few crystals with such spins to give its error."}, "notes": ["These values belong to the calculated collinear order, which may well not be the real one, and another order would have others.", "The couplings are from the energies of collinear orders, with the relaxed crystal held. 9 runs were made, in cells of up to 36 atoms. The k-meshes have 12 to 32 points.", "The Curie–Weiss temperature is much rougher than an ordering temperature, and can have the wrong sign where couplings compete.", "With the same couplings, quantum spins S would have mean-field and Curie–Weiss temperatures (S + 1)/S times as large as these classical ones.", "The remaining notes are on the crystal's structure and ground state.", "Few compounds of Pa have been made, so a missing competing phase is likelier than usual.", "A partly filled 5f shell has several states in r²SCAN, and a calculation can end in one that is up to 0.1 eV per atom above the lowest, with another gap and another ranking of the magnetic orders.", "The ground state's moments on uranium are the spins alone, without the orbital moments that spin–orbit coupling brings. The real moments on uranium, and their order, may be quite different, or they may vanish.", "r²SCAN puts the filled 5f levels of uranium too high and the empty ones too low, so the real gap may be much wider than r²SCAN's.", "With spin–orbit coupling a gap in r²SCAN+rVV10 is usually too narrow, so it needn't be nearer the real one than the gap without.", "r²SCAN+rVV10 can choose the wrong magnetic order, or give one to a crystal that really has none."], "caution": "Some of these results are doubtful; see the notes after them.", "values": {"curie_temperature_K": null}, "structure": {"cell": {"a": 6.856, "c": 11.795}, "sites": [["Ca", "2b", 0, 0, 0], ["Pa", "2c", "1/3", "2/3", 0.25], ["U", "2d", "2/3", "1/3", 0.25], ["S", "12i", 0.0029, 0.3593, 0.6292]], "relaxed_in": "r²SCAN+rVV10", "starting_structure": "a calculated one from the Alexandria database"}, "ground_state": {"method": "r²SCAN+rVV10", "program": "dft", "energy_above_hull_meV_per_atom": 78, "magnetic_order": "ferromagnetic", "kind_of_order_is_decided_in_this_method": false}, "notes_on_the_results": {"notes": ["Because of the f moments of U, none of the figures below is given as a value.", "They are fitted to E = −Σ J e·e over pairs of unit vectors, so a positive J favours parallel spins. There are 2 couplings, out to 7.1 Å, which take in those of longer bonds. The fit misses the energies by 0.01 meV per spin, where those energies span 0.27 meV per spin. The spins are U 1.0 μB, by the orders' net moments. Spin–orbit coupling is left out, and the functional describes the f moments of U badly, so what follows may be far from the truth.", "The chief couplings in meV, each with the first atom's number of such neighbours: U–U +0.04 (6 at 6.86 Å), +0.03 (6 at 7.10 Å).", "All of one atom's couplings add up to: U +0.41 meV.", "In the model this order is stable against every small turn, so no spiral, canting or other order lies lower.", "In a classical Monte Carlo (UppASD) it orders at 1.3 K, against 1.6 K in mean field. The Curie–Weiss temperature is +1.6 K for these classical spins.", "Magnons, by UppASD's linear spin-wave theory without anisotropy: their band is 1.1 meV wide, and the stiffness D of ħω = Dq² is 6.6 meV Å². That is an exchange stiffness A of 0.01 pJ/m.", "The remaining notes are on the crystal's structure and ground state.", "The magnetic order is undecided, since the lowest states are too close to rank with confidence."]}, "run_times": {"this_property": ["r²SCAN+rVV10 single point, 2 runs (18 atoms, 32 k-points, spin-polarised): 44 to 55 s each on 4 vCPUs (Intel Xeon).", "r²SCAN+rVV10 single point, 7 runs (36 atoms, spin-polarised): from 11 s to 57 s (both of those: 12 k-points) on 16 vCPUs, summing to 3.2 min.", "UppASD, classical Heisenberg Monte Carlo temperature scan with the model's ground state and spin waves (2 spins and 12 couplings per cell, supercells of some thousands of spins): 17 s on 16 vCPUs (AMD EPYC).", "Together these used 62 vCPU-minutes."]}}